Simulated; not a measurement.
{"material": "Pnma Nb₂C(100) on Fm-3m ThN(100)", "family": "joints between two conductors", "design": {"substrate": "ThN", "film": "Nb2C", "fit": 1}, "method": "One abrupt interface between two stoichiometric slabs in vacuum, at 0 K, with the film strained to the substrate. Indices are on the axes of each space group's standard setting. Each crystal was relaxed beforehand in r²SCAN+rVV10 in VASP. The learned potential PET-MAD ranked its faces and endings, and with D3 chose the arrangement, and but for magnetic metals and some other magnets set the film's thinning and inner displacements and each slab's far face, which DFT holds as they are. r²SCAN+rVV10 in our DFT code (PAW, 480 eV, dipole correction) relaxed up to 6 Å on each side of the interface, and the same atoms of each slab alone, for up to three pairs of endings. The values are those of the pair with the highest work of separation less the cost of its two cuts, which is the potential's less what the bare slabs gain in DFT.", "check_against_measurements": {"summary": "The works were compared with published values for 30 pairs. The 6 pairs of solid elements, whose values rest on estimated surface energies, were 0.27 J/m² off (root mean square), but the 24 of a metal on a carbide, nitride or boride, mostly measured as liquid drops and then raised by 28% (the median by which the solid metals' calculated surface energies exceed their liquids' measured surface tensions), were 1.3 J/m² too high on average, and their differences hardly beat predicting none (1.15 against 1.26 J/m²). The work functions of 41 faces, nearly all of elements, were 0.31 eV off, and 0.11 eV too low on average. Works between other compounds, and the distance, are unchecked. About a fifth of the library was added after this comparison: most of its magnets, ordered alloys and semimetals, every crystal of over 24 atoms, and those with Pr, Nd or a noble gas.", "properties": {"work of separation": {"bar": "missed, with an error in a change of 1.18 J/m², against a bar of 0.45 and 1.44 for predicting no change", "least_change_taken_as_resolved": "1.45 J/m²"}, "contact potential": {"bar": "missed, with an error in a change of 0.41 eV, against a bar of 0.30 and 0.82 for predicting no change", "least_change_taken_as_resolved": "0.45 eV"}}}, "warnings": ["Nothing tests how far the two crystals would react in time, or whether this interface could be grown. Other faces, endings or oxygen contents can give very different values."], "substrate": {"formula": "ThN", "space_group": "Fm-3m", "lattice_lengths_A": [5.16, 5.16, 5.16], "face": "(100)", "cells_in_the_ending": 1, "outer_planes_before_relaxing": "ThN, ThN at 2.6 Å", "on_the_relaxed_bare_face": "each element's outermost atom lies at a depth of 0.0 Å for N and 0.0 Å for Th", "bare_work_function_eV": 2.39}, "film": {"formula": "Nb2C", "space_group": "Pnma", "lattice_lengths_A": [10.951, 3.088, 4.964], "face": "(100)", "cells_in_the_ending": 1, "outer_planes_before_relaxing": "Nb, C at 0.9 Å, Nb at 1.7 Å, Nb at 2.7 Å", "on_the_relaxed_bare_face": "each element's outermost atom lies at a depth of 0.0 Å for Nb and 0.6 Å for C", "note": "The lattice lengths are the unstrained crystal's, and the bare levels the strained film's.", "bare_work_function_eV": 3.55}, "fit": "5 cells of Nb₂C(100) on 6 of ThN(100), with [001] along [001], in 79.9 Å² and 150 atoms; the film is strained by +4.0% and +0.3% in the plane and −1.8% along its normal", "values": {"work_of_separation_J_per_m2": 2.35, "shortest_distance_across_A": 2.21, "contact_potential_eV": 1.16}, "standard_errors": {"work_of_separation_J_per_m2": 0.03, "contact_potential_eV": 0.08, "shortest_distance_across_A": 0.01}, "definitions": {"work_of_separation_J_per_m2": "The energy to part the interface into two relaxed slabs, with the film still strained.", "shortest_distance_across_A": "The shortest distance between an atom of the substrate and one of the film.", "contact_potential_eV": "The film's work function less the substrate's, on the bare faces that join.", "standard_errors": "Rough allowances for tied endings, a field in a slab, charge in r²SCAN's bands or a semimetal's gap on the k-mesh. They aren't statistical, and leave out the method's own error."}, "search": ["the learned potential PET-MAD, with D3's dispersion, relaxed 32 placings of 2 pairs of endings, and has a work of separation of 2.38 J/m² for this one", "ThN ends, before relaxing and in one cell of its face, in ThN, ThN at 2.6 Å", "Nb₂C ends, before relaxing and in one cell of its face, in Nb, C at 0.9 Å, Nb at 1.7 Å, Nb at 2.7 Å"], "other_endings": ["in the same DFT with Nb₂C ending in another arrangement of the same planes, which ranks 0.21 J/m² behind: contact potential +1.00 eV and work of separation 2.29 J/m², with a bare work function of 3.39 eV for Nb₂C and Nb–N nearest across (its joined cell's furthest atom, of Nb, moved 0.60 Å)", "another pair of endings ties with the first, in this ranking or in the potential's alone, so its values could have come first"], "bonding": "shortest distance across 2.21 Å (Nb–N, the film's atom first); contacts within 1.17 times their covalent radii and 0.7 Å of both atoms' shortest: Nb–N 5.0 per nm² at 2.21–2.37 Å, Nb–Th 6.3 per nm² at 2.65–3.60 Å, C–Th 3.8 per nm² at 2.73–3.22 Å", "structure": {"cell_A": [[3.649, 3.649, 0.0], [-10.947, 10.947, 0.0], [0.0, 0.0, 40.32]], "symbols": "Th N Th N Th N Th N Th N Th N Th N Th N Th N Th N Th N Th N Th N Th N Th N Th N Th N Th N Th N Th N Th N Th N Th N Th N Th N Th N Th N Th N Th N Th N Nb C Nb Nb C Nb Nb C Nb Nb C Nb Nb C Nb Nb C Nb Nb C Nb Nb C Nb Nb C Nb Nb C Nb Nb C Nb Nb C Nb Nb C Nb Nb C Nb Nb C Nb Nb C Nb Nb C Nb Nb C Nb Nb C Nb Nb C Nb Nb C Nb Nb C Nb Nb C Nb Nb C Nb Nb C Nb Nb C Nb Nb C Nb Nb C Nb Nb C Nb Nb C Nb", "substrate_atoms": 60, "positions_from_the_learned_potential_A": [[-3.65, 10.94, 6.6], [-5.47, 9.13, 6.67], [-5.47, 9.12, 9.12], [-7.29, 7.3, 8.98], [-7.3, 7.3, 11.62], [-5.47, 9.12, 11.62], [-5.46, 9.1, 14.15], [-7.29, 7.31, 14.15], [-3.64, 10.91, 16.57], [-5.35, 8.94, 16.42], [-7.3, 10.94, 6.6], [-9.12, 9.13, 6.67], [-5.47, 12.77, 9.12], [-7.29, 10.95, 8.98], [-7.3, 10.95, 11.62], [-9.12, 9.12, 11.62], [-5.48, 12.78, 14.2], [-7.31, 10.95, 14.26], [-7.46, 11.09, 17.01], [-9.05, 9.05, 16.77], [0.0, 7.29, 6.6], [-1.82, 5.48, 6.67], [-1.82, 5.47, 9.12], [-3.65, 3.65, 8.98], [-3.65, 3.65, 11.62], [-1.82, 5.47, 11.62], [-1.85, 5.49, 14.13], [-3.65, 3.66, 14.14], [-0.04, 7.3, 16.56], [-1.77, 5.36, 16.41], [-3.65, 7.29, 6.6], [-5.47, 5.48, 6.67], [-1.82, 9.12, 9.12], [-3.65, 7.3, 8.98], [-3.65, 7.3, 11.62], [-5.47, 5.47, 11.62], [-1.83, 9.12, 14.1], [-3.65, 7.29, 14.09], [-3.69, 7.32, 17.25], [-5.43, 5.54, 17.29], [-7.3, 14.59, 6.6], [-9.12, 12.77, 6.67], [-9.12, 12.77, 9.12], [-10.94, 10.95, 8.98], [0.0, 0.0, 11.62], [1.82, 1.82, 11.62], [1.82, 1.84, 14.12], [0.01, 0.02, 14.21], [-0.02, 0.07, 16.63], [1.84, 1.86, 16.46], [0.0, 3.65, 6.6], [-1.82, 1.83, 6.67], [1.83, 5.47, 9.12], [0.0, 3.65, 8.98], [0.0, 3.65, 11.62], [-1.82, 1.82, 11.62], [1.82, 5.48, 14.16], [-0.01, 3.64, 14.22], [-0.02, 3.64, 16.96], [-1.91, 1.92, 16.76], [0.56, 2.74, 33.72], [-10.2, 11.68, 33.18], [2.39, 4.56, 32.34], [-9.24, 12.64, 31.26], [1.55, 3.73, 30.44], [-7.41, 14.49, 29.62], [0.67, 2.85, 28.63], [2.67, 2.67, 27.77], [2.49, 4.69, 26.92], [1.76, 1.77, 25.93], [-0.25, 1.94, 25.08], [3.58, 3.58, 24.23], [0.61, 2.81, 23.24], [0.81, 0.81, 22.41], [2.42, 4.62, 21.61], [1.71, 1.71, 20.53], [1.45, 3.68, 19.64], [-7.38, 14.51, 19.28], [-1.63, 4.93, 33.72], [-1.44, 2.92, 33.18], [0.2, 6.75, 32.34], [-0.49, 3.89, 31.26], [-0.64, 5.92, 30.44], [1.35, 5.73, 29.62], [-1.52, 5.04, 28.63], [0.48, 4.86, 27.77], [0.3, 6.88, 26.92], [-0.43, 3.96, 25.93], [-2.44, 4.13, 25.08], [1.39, 5.77, 24.23], [-1.57, 5.0, 23.25], [-1.37, 3.0, 22.39], [0.25, 6.8, 21.61], [-0.52, 3.87, 20.49], [-0.64, 5.91, 19.65], [1.38, 5.69, 18.95], [-3.82, 7.12, 33.72], [-3.63, 5.11, 33.18], [-1.99, 8.94, 32.34], [-2.68, 6.08, 31.26], [-2.83, 8.11, 30.44], [-0.84, 7.92, 29.62], [-3.71, 7.23, 28.63], [-1.71, 7.05, 27.77], [-1.89, 9.07, 26.92], [-2.62, 6.15, 25.93], [-4.63, 6.32, 25.08], [-0.79, 7.96, 24.23], [-3.77, 7.18, 23.24], [-3.57, 5.19, 22.4], [-1.96, 8.99, 21.58], [-2.65, 6.04, 20.54], [-2.96, 7.99, 19.72], [-0.9, 7.99, 19.12], [-6.01, 9.31, 33.72], [-5.82, 7.3, 33.18], [-4.18, 11.13, 32.34], [-4.87, 8.27, 31.26], [-5.02, 10.3, 30.44], [-3.03, 10.11, 29.62], [-5.9, 9.42, 28.63], [-3.9, 9.24, 27.77], [-4.08, 11.26, 26.92], [-4.81, 8.33, 25.93], [-6.82, 8.51, 25.08], [-2.98, 10.15, 24.23], [-5.96, 9.39, 23.25], [-5.76, 7.38, 22.41], [-4.14, 11.2, 21.62], [-4.9, 8.29, 20.55], [-5.04, 10.31, 19.67], [-2.96, 10.05, 19.13], [-8.2, 11.5, 33.72], [-8.01, 9.49, 33.18], [-6.37, 13.32, 32.34], [-7.06, 10.46, 31.26], [-7.21, 12.49, 30.44], [-5.22, 12.3, 29.62], [-8.09, 11.61, 28.63], [-6.09, 11.43, 27.77], [-6.27, 13.45, 26.92], [-7.0, 10.52, 25.93], [-9.01, 10.7, 25.08], [-5.17, 12.34, 24.23], [-8.14, 11.56, 23.24], [-7.95, 9.58, 22.39], [-6.33, 13.36, 21.6], [-7.08, 10.42, 20.48], [-7.27, 12.39, 19.64], [-5.27, 12.31, 18.95]], "relaxed_positions_A": [[-3.65, 10.94, 6.6], [-5.47, 9.13, 6.67], [-5.47, 9.12, 9.12], [-7.29, 7.3, 8.98], [-7.3, 7.3, 11.62], [-5.47, 9.12, 11.62], [-5.44, 9.1, 14.14], [-7.28, 7.32, 14.21], [-3.64, 10.93, 16.63], [-5.49, 9.18, 16.46], [-7.3, 10.94, 6.6], [-9.12, 9.13, 6.67], [-5.47, 12.77, 9.12], [-7.29, 10.95, 8.98], [-7.3, 10.95, 11.62], [-9.12, 9.12, 11.62], [-5.49, 12.77, 14.19], [-7.32, 10.93, 14.29], [-7.3, 10.93, 16.91], [-9.05, 9.05, 16.74], [0.0, 7.29, 6.6], [-1.82, 5.48, 6.67], [-1.82, 5.47, 9.12], [-3.65, 3.65, 8.98], [-3.65, 3.65, 11.62], [-1.82, 5.47, 11.62], [-1.84, 5.51, 14.15], [-3.63, 3.67, 14.21], [-0.02, 7.31, 16.63], [-1.77, 5.45, 16.46], [-3.65, 7.29, 6.6], [-5.47, 5.48, 6.67], [-1.82, 9.12, 9.12], [-3.65, 7.3, 8.98], [-3.65, 7.3, 11.62], [-5.47, 5.47, 11.62], [-1.81, 9.14, 14.17], [-3.65, 7.3, 14.26], [-3.6, 7.35, 17.16], [-5.37, 5.58, 17.23], [-7.3, 14.59, 6.6], [-9.12, 12.77, 6.67], [-9.12, 12.77, 9.12], [-10.94, 10.95, 8.98], [0.0, 0.0, 11.62], [1.82, 1.82, 11.62], [1.79, 1.79, 14.17], [-0.04, -0.04, 14.35], [-0.07, -0.06, 16.77], [1.8, 1.8, 16.54], [0.0, 3.65, 6.6], [-1.82, 1.83, 6.67], [1.83, 5.47, 9.12], [0.0, 3.65, 8.98], [0.0, 3.65, 11.62], [-1.82, 1.82, 11.62], [1.82, 5.46, 14.2], [-0.02, 3.62, 14.29], [-0.02, 3.65, 16.92], [-1.89, 1.9, 16.74], [0.71, 2.89, 33.79], [-10.05, 11.83, 33.25], [2.54, 4.71, 32.41], [-9.09, 12.79, 31.33], [1.7, 3.88, 30.51], [-7.26, 14.64, 29.69], [0.82, 3.0, 28.7], [2.82, 2.82, 27.84], [2.64, 4.84, 26.99], [1.91, 1.92, 26.0], [-0.1, 2.09, 25.15], [3.73, 3.73, 24.3], [0.74, 2.96, 23.32], [0.96, 0.97, 22.49], [2.58, 4.76, 21.64], [1.95, 1.95, 20.69], [1.65, 3.85, 19.66], [-7.05, 14.85, 19.39], [-1.48, 5.08, 33.79], [-1.29, 3.07, 33.25], [0.35, 6.9, 32.41], [-0.34, 4.04, 31.33], [-0.49, 6.07, 30.51], [1.5, 5.88, 29.69], [-1.37, 5.19, 28.7], [0.63, 5.01, 27.84], [0.45, 7.03, 26.99], [-0.28, 4.11, 26.0], [-2.29, 4.28, 25.15], [1.54, 5.92, 24.3], [-1.44, 5.14, 23.29], [-1.24, 3.15, 22.43], [0.38, 6.92, 21.63], [-0.35, 3.97, 20.49], [-0.52, 6.0, 19.69], [1.49, 5.77, 18.93], [-3.67, 7.27, 33.79], [-3.48, 5.26, 33.25], [-1.84, 9.09, 32.41], [-2.53, 6.23, 31.33], [-2.68, 8.26, 30.51], [-0.69, 8.07, 29.69], [-3.56, 7.38, 28.7], [-1.56, 7.2, 27.84], [-1.74, 9.22, 26.99], [-2.47, 6.3, 26.0], [-4.48, 6.47, 25.15], [-0.64, 8.11, 24.3], [-3.65, 7.3, 23.29], [-3.45, 5.3, 22.43], [-1.85, 9.1, 21.61], [-2.53, 6.12, 20.53], [-2.91, 8.04, 19.72], [-0.86, 8.09, 19.12], [-5.86, 9.46, 33.79], [-5.67, 7.45, 33.25], [-4.03, 11.28, 32.41], [-4.72, 8.42, 31.33], [-4.87, 10.45, 30.51], [-2.88, 10.26, 29.69], [-5.75, 9.57, 28.7], [-3.75, 9.39, 27.84], [-3.93, 11.41, 26.99], [-4.66, 8.48, 26.0], [-6.67, 8.66, 25.15], [-2.83, 10.3, 24.3], [-5.81, 9.51, 23.29], [-5.65, 7.5, 22.43], [-4.03, 11.33, 21.63], [-4.83, 8.42, 20.53], [-4.94, 10.43, 19.69], [-2.85, 10.09, 19.13], [-8.05, 11.65, 33.79], [-7.86, 9.64, 33.25], [-6.22, 13.47, 32.41], [-6.91, 10.6, 31.33], [-7.06, 12.64, 30.51], [-5.07, 12.45, 29.69], [-7.94, 11.76, 28.7], [-5.94, 11.58, 27.84], [-6.12, 13.6, 26.99], [-6.85, 10.67, 26.0], [-8.86, 10.85, 25.15], [-5.02, 12.49, 24.3], [-7.99, 11.69, 23.32], [-7.8, 9.71, 22.43], [-6.18, 13.53, 21.64], [-6.98, 10.6, 20.49], [-7.1, 12.6, 19.66], [-5.18, 12.44, 18.93]], "largest_force_eV_per_A": 0.051}, "run_times": ["structure search with the learned potential PET-MAD and D3 (150 atoms): 184 s on 16 vCPUs (AMD EPYC).", "r²SCAN+rVV10 relaxation of a slab in our DFT code, 7 runs (60 to 150 atoms): 793 to 5,480 s each on 16 vCPUs (Intel Xeon).", "r²SCAN+rVV10 single point of a slab in our DFT code, 3 runs (60 to 150 atoms): 240 to 2,055 s each on 16 vCPUs (Intel Xeon).", "r²SCAN+rVV10 relaxation of a slab in our DFT code, 2 runs (90 atoms): 226 to 321 s each on 16 vCPUs (Intel Xeon).", "r²SCAN+rVV10 single point of a slab in our DFT code, 2 runs (90 atoms): 83 to 84 s each on 16 vCPUs (Intel Xeon)."]}